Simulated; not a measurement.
{"formula": "Pb2O3", "space_group": "P2_1/c", "property": "surface energy and band edges", "of": {"face": "(1 0 -1)", "termination": "O, with O at 0.42 Å and O at 0.64 Å beneath it as cut"}, "method": {"name": "r²SCAN on a slab, with HSE06 for the band edges that are marked so", "program": "dft", "known_error": "In our tests on ten faces, ionisation energies were on average 0.4 eV off in HSE06 and 0.8 in r²SCAN, and up to 1.1 and 1.7 too low (MgO), and seven faces' affinities 0.3 and 0.4 eV off on average, and up to 0.9 and 1.2; the surface energy is untested."}, "notes": ["The cut breaks 8.3 Pb–O (2.22 to 2.44 Å) bonds per nm², besides 8.3 Pb–O (2.74 to 3.06 Å) contacts, for the two new faces together.", "The slab is bare and stoichiometric. A learned potential (PET-OMat) chose its cut and starting positions, from which r²SCAN relaxed it, with its middle held. A reconstruction may have been missed.", "The values leave out spin–orbit coupling.", "The remaining notes are on the crystal's structure and ground state.", "The gap in r²SCAN is typically 20 to 30% too narrow, by our tests."], "caution": "The crystal's structure or ground state is in some doubt; see the notes after the results.", "structure": {"cell": {"a": 7.603, "b": 5.672, "c": 7.878, "beta": 113.01}, "sites": [["Pb", "4e", 0.0872, 0.2457, 0.1165], ["Pb", "4e", 0.3876, 0.7421, 0.8498], ["O", "4e", 0.063, 0.0695, 0.3584], ["O", "4e", 0.1906, 0.5899, 0.5511], ["O", "4e", 0.3677, 0.1271, 0.762]], "relaxed_in": "r²SCAN", "starting_structure": "a calculated one from the Materials Project", "slab": {"atoms": 60, "thickness_A": 19.4, "surface_cell": {"a": 5.67, "b": 8.55, "gamma": 90.0}}}, "values": {"surface_energy_J_per_m2": 0.56, "ionisation_energy_eV": 6.13, "electron_affinity_eV": 4.72, "ionisation_energy_hse06_eV": 6.5, "electron_affinity_hse06_eV": 4.51, "gap_at_face_eV": 1.41, "tensile_surface_stress_averaged_over_directions_N_per_m": -0.3, "outer_atoms_move_out_from_slab_middle_A": {"O": -0.35}}, "ground_state": {"method": "r²SCAN", "program": "dft", "energy_above_hull_meV_per_atom": 9, "magnetic_order": "none"}, "notes_on_the_results": {"notes": ["The remaining notes are on the crystal's structure and ground state.", "Learned potentials relaxed some other structures of this formula and put them higher, and DFT didn't calculate them, so one may still be lower."]}, "run_times": {"this_property": ["The learned potential PET-OMat, first guess at the structure, which DFT may not use (20 atoms): 11 s on 4 vCPUs (AMD EPYC).", "The learned potential PET-OMat, screening and relaxations of candidate slabs, 3 runs (at most 128 atoms): from 89 s (1 face) to 7.8 min (17 faces) on 16 vCPUs, summing to 11 min.", "r²SCAN relaxation in a fixed cell, 6 runs (cell with vacuum): from 47 s (40 atoms, 6 k-points, 4 steps) to 6.5 min (60 atoms, 6 k-points, 8 steps) on 16 vCPUs, summing to 13 min.", "r²SCAN single point, 6 runs (12 k-points, cell with vacuum): from 16 s (40 atoms) to 2.6 min (60 atoms) on 16 vCPUs, summing to 5.4 min.", "r²SCAN single point, 6 runs: from 12 s (20 atoms, 48 k-points) to 2.3 min (40 atoms, 6 k-points, cell with vacuum) on 4 vCPUs, summing to 5.3 min.", "r²SCAN single point with band energies, 3 runs (60 atoms, 12 k-points, bands at 22 k-points, cell with vacuum): 62 s to 3.2 min each on 16 vCPUs (AMD EPYC), summing to 7.2 min.", "r²SCAN single point with band energies, 2 runs (20 atoms, bands at 1 k-point): 18 s (24 k-points) and 31 s (75 k-points) on 4 vCPUs (Intel Xeon).", "HSE06 single point with band energies (20 atoms, 75 k-points, bands at 2 k-points): 6.8 min on 16 vCPUs (AMD EPYC).", "HSE06 single point, 3 runs (40 atoms, 6 k-points, cell with vacuum): 4.0 to 13 min each on 16 vCPUs (AMD EPYC), summing to 27 min.", "Together these used 19 vCPU-hours.", "These runs were for 3 cuts of its faces together."]}}